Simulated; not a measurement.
{"material": "amorphous SiO₂/largely crystalline HfO₂ with an oxide layer of 75% Ti and 25% Lu", "family": "dipole layers between amorphous silica and largely crystalline hafnia", "design": {"dopant": "Ti", "codopant": "Lu", "share": 25}, "added_cations_1e14_per_cm2": {"Lu": 1.81, "Ti": 5.44}, "method": "Learned potentials made this structure. NEP89 quenched the two films, and PET-MAD relaxed them, and then, with every mass set to 25 u, melted the middle of the stack at 5000 K, held it at 3200 K for 4.5 ps, cooled it to 1400 K in 9 ps and then to 100 K, and relaxed it. r²SCAN at 500 eV (PAW, Γ point, dipole correction) then relaxed it for up to 12 steps, towards 0.12 eV/Å. Atoms tagged 0 stayed where the potentials put them, and those tagged 2 moved as one body. The undoped stacks' and crystalline oxides' values were calculated beforehand in the DFT code, with the same PAW files. A threshold shift is the vacuum step of a blank, which is the same stack with a layer of HfO₂, less this stack's.", "check_against_measurements": "This method missed its check: for six elements, differences between mean shifts were 0.32 V off, where 0.25 was allowed and predicting no change gives 0.44. That supports a large change's direction, and not its size. The other quantities are unchecked. No measured shift was compared for Lu. Measured with Ti alone, in other stacks: about +0.25 V for 1 nm of its oxide (Maeng et al., Applied Physics Letters 96, 082905, 2010).", "limits": "There is no silicon channel, gate metal or fixed charge, and the layer was put at the interface by hand. The potentials have no explicit long-range electrostatics. PET-MAD's energies favour large dipoles more than r²SCAN's do, so it probably exaggerates differences between layers. The slab's free faces can set its gap. The melt's height is fixed by an assumed volume for each oxide, which the added thickness mostly repeats.", "note": "This is one small glass. Its step scatters from glass to glass by 0.6 to 1.2 V, depending on the layer, so only the mean of many is a prediction. A state's shares are as the DFT code divides it among the atoms, and another division would give other shares.", "zero_of_the_shifts": "The blank only adds HfO₂ to HfO₂, which should shift nothing, yet its vacuum step lies 0.26 ± 0.05 V from that of the stack with no layer, for an unknown cause. So the zero of these shifts is unsure by about that much, and those from the blank were mostly more negative than the measured ones. This layer's mean shift is negative from the blank and positive from the stack with no layer, so the calculation doesn't show which way it moves a threshold.", "threshold_shift_of_all_cells_V": {"mean": -0.099, "standard_error": 0.064, "cells": 126, "mean_from_the_stack_with_no_layer": 0.167}, "r2SCAN": {"vacuum_step_hafnia_less_silica_eV": -2.293, "slab_gap_eV": 3.321, "highest_filled_state_shares": {"O": 0.91, "Si": 0.03, "Hf": 0.0, "Ti": 0.0, "Lu": 0.05}, "lowest_empty_state_shares": {"O": 0.2, "Si": 0.0, "Hf": 0.06, "Ti": 0.74, "Lu": 0.0}, "threshold_shift_V": 0.633, "largest_force_left_eV_per_angstrom": 0.06, "dopants": {"Lu": {"effective_coordination_number": 4.63, "oxygen_bond_angstrom": 2.153, "share_of_its_oxygens_on_Si": 0.6, "share_of_its_oxygens_on_Hf": 0.3}, "Ti": {"effective_coordination_number": 3.95, "oxygen_bond_angstrom": 1.836, "share_of_its_oxygens_on_Si": 0.5, "share_of_its_oxygens_on_Hf": 0.46}}, "Si_O_Si_bridges": 39, "oxygens_on_one_Si": 18, "O_O_bonds": 0}, "structure_from_the_learned_potentials": {"cell_angstrom": [10.5, 10.5, 29.0], "elements": "O O O O O O Si O O O O Si O Si O O O O O O Si Si O O O Si O O Si Si O O Si O O O Si Si O O O Si O Si O Si O O O O O Si Si Si O O Si Si O Si O Si O Si O O O Si O O O Si O Hf Hf O O Hf O Hf Hf O O Hf O O Hf O O O O O Hf Hf Hf O O O O O O Hf O Hf O O O Hf O Hf O Hf Hf Hf O O Hf O O O O O O Hf O O O O O O O O Hf O O O Hf Hf O O Hf Hf O O Ti O O O O O O O Ti Lu Ti Ti O O O Ti O O O O O Ti Lu", "tags": "01110010100100101010101110010100001011001011010001100111001001001101110112221122112222222111111122212222122211122111112121111222112112212122211111111111111111111111111", "positions_angstrom": [[5.513, 0.102, 5.534], [9.283, 1.076, 9.856], [9.902, 6.233, 12.116], [4.681, 4.723, 10.709], [1.048, 9.253, 6.298], [4.401, 6.578, 8.423], [4.414, 3.46, 9.72], [0.268, 1.223, 5.493], [7.356, 1.513, 11.748], [9.171, 1.807, 7.48], [7.974, 6.078, 5.365], [3.97, 4.142, 15.438], [6.774, 4.021, 6.344], [9.333, 6.546, 8.107], [9.931, 0.426, 12.157], [2.059, 8.61, 8.612], [5.043, 0.374, 17.609], [5.366, 3.629, 8.425], [9.484, 6.673, 9.684], [2.837, 3.448, 8.985], [5.038, 7.725, 9.357], [8.251, 4.642, 6.144], [4.91, 2.167, 10.608], [6.911, 5.397, 12.174], [4.46, 8.305, 14.845], [6.03, 10.327, 8.548], [4.247, 4.987, 6.381], [6.332, 0.032, 10.068], [10.263, 1.562, 8.632], [2.241, 8.708, 10.191], [8.074, 7.434, 7.552], [4.642, 2.486, 6.126], [9.298, 1.867, 5.859], [9.106, 3.44, 5.422], [6.075, 7.752, 16.68], [2.879, 0.58, 6.033], [5.856, 0.995, 11.297], [0.195, 6.404, 10.743], [4.71, 0.629, 8.008], [7.489, 8.835, 5.438], [5.154, 3.142, 16.08], [4.408, 0.924, 6.418], [1.243, 7.631, 10.861], [2.261, 3.052, 13.118], [7.22, 0.104, 7.495], [1.18, 8.627, 14.701], [5.75, 8.758, 8.311], [9.016, 5.047, 7.533], [2.831, 7.26, 6.477], [2.218, 3.214, 11.496], [1.955, 1.449, 13.33], [1.318, 0.357, 6.414], [1.547, 7.996, 7.204], [1.608, 3.662, 10.04], [9.312, 9.729, 16.463], [1.092, 5.172, 10.231], [7.268, 7.373, 6.119], [4.265, 6.544, 6.801], [5.113, 0.09, 12.372], [5.257, 3.793, 6.812], [1.049, 0.831, 7.951], [5.516, 5.901, 11.484], [5.643, 7.14, 6.158], [7.098, 10.354, 5.883], [3.585, 3.572, 13.932], [3.87, 8.42, 10.351], [0.276, 7.023, 7.487], [8.949, 1.496, 11.411], [0.218, 9.92, 14.311], [0.392, 2.868, 9.367], [8.124, 0.929, 5.221], [4.67, 7.216, 15.976], [0.619, 3.787, 18.615], [0.408, 1.87, 23.348], [0.408, 7.125, 23.346], [5.661, 3.024, 23.77], [2.297, 4.76, 20.174], [5.58, 3.626, 18.477], [9.162, 8.275, 23.771], [9.159, 9.71, 22.242], [0.074, 0.963, 19.62], [9.003, 7.252, 19.599], [2.153, 8.273, 23.772], [7.408, 7.127, 23.351], [7.408, 0.621, 21.762], [3.907, 0.621, 21.76], [2.158, 4.459, 22.249], [5.659, 8.274, 23.779], [9.159, 5.833, 23.72], [5.655, 4.765, 20.201], [5.668, 10.021, 20.132], [9.604, 2.13, 14.89], [5.36, 8.879, 18.336], [2.017, 8.44, 18.0], [7.308, 0.786, 19.607], [9.191, 4.752, 20.027], [7.412, 3.347, 21.955], [3.908, 5.872, 21.764], [0.411, 5.864, 21.767], [8.609, 7.308, 16.791], [0.41, 3.338, 21.957], [3.908, 7.123, 23.351], [5.655, 0.583, 23.716], [2.157, 9.708, 22.241], [1.994, 1.414, 19.676], [0.408, 8.588, 21.948], [2.161, 5.831, 23.721], [5.66, 4.464, 22.245], [3.776, 2.581, 18.368], [3.976, 0.943, 19.582], [5.703, 7.278, 19.551], [5.658, 9.712, 22.247], [9.162, 4.462, 22.248], [7.417, 6.065, 19.71], [3.792, 7.56, 17.375], [2.612, 4.045, 16.342], [9.028, 3.434, 18.267], [7.331, 9.608, 18.221], [2.156, 3.02, 23.778], [3.41, 9.535, 19.026], [3.909, 3.346, 21.96], [9.685, 4.604, 16.757], [1.737, 1.51, 16.676], [3.893, 6.089, 19.668], [1.781, 9.112, 16.123], [9.157, 0.58, 23.715], [3.909, 8.595, 21.962], [0.408, 0.614, 21.763], [6.727, 0.363, 15.325], [9.047, 10.033, 20.077], [7.407, 5.873, 21.767], [0.54, 9.675, 18.643], [9.208, 8.758, 18.301], [9.159, 3.022, 23.774], [5.656, 5.832, 23.719], [9.868, 1.569, 17.754], [7.409, 1.877, 23.344], [0.587, 5.683, 19.572], [7.407, 8.595, 21.96], [2.157, 0.578, 23.713], [3.907, 1.873, 23.345], [0.012, 0.746, 15.959], [2.138, 7.178, 19.635], [4.593, 6.705, 12.485], [8.298, 6.232, 13.018], [1.017, 3.896, 13.739], [7.175, 2.136, 17.752], [7.828, 7.744, 13.777], [0.503, 6.885, 17.745], [1.952, 10.081, 10.991], [0.462, 7.2, 14.898], [2.113, 8.854, 13.365], [9.766, 3.525, 13.769], [4.224, 8.709, 12.842], [9.922, 6.269, 16.184], [1.115, 10.494, 12.63], [9.419, 2.942, 12.064], [5.72, 2.08, 19.889], [6.059, 6.999, 10.354], [2.092, 2.925, 17.678], [8.879, 2.12, 19.946], [8.924, 5.106, 14.357], [4.316, 5.088, 18.095], [4.521, 5.685, 15.446], [7.335, 4.712, 18.222], [5.988, 1.422, 16.439], [7.551, 8.87, 15.509]]}, "structure_after_r2SCAN": {"cell_angstrom": [10.5, 10.5, 29.0], "elements": "O O O O O O Si O O O O Si O Si O O O O O O Si Si O O O Si O O Si Si O O Si O O O Si Si O O O Si O Si O Si O O O O O Si Si Si O O Si Si O Si O Si O Si O O O Si O O O Si O Hf Hf O O Hf O Hf Hf O O Hf O O Hf O O O O O Hf Hf Hf O O O O O O Hf O Hf O O O Hf O Hf O Hf Hf Hf O O Hf O O O O O O Hf O O O O O O O O Hf O O O Hf Hf O O Hf Hf O O Ti O O O O O O O Ti Lu Ti Ti O O O Ti O O O O O Ti Lu", "tags": "01110010100100101010101110010100001011001011010001100111001001001101110112221122112222222111111122212222122211122111112121111222112112212122211111111111111111111111111", "positions_angstrom": [[5.513, 0.102, 5.534], [9.299, 1.035, 9.852], [9.945, 6.153, 12.115], [4.651, 4.708, 10.695], [1.048, 9.253, 6.298], [4.401, 6.578, 8.423], [4.41, 3.44, 9.708], [0.268, 1.223, 5.493], [7.343, 1.46, 11.762], [9.171, 1.807, 7.48], [7.974, 6.078, 5.365], [3.944, 3.85, 15.382], [6.774, 4.021, 6.344], [9.333, 6.546, 8.107], [9.847, 0.234, 12.129], [2.059, 8.61, 8.612], [4.988, 0.005, 17.563], [5.366, 3.629, 8.425], [9.497, 6.643, 9.688], [2.837, 3.448, 8.985], [5.064, 7.706, 9.351], [8.251, 4.642, 6.144], [4.901, 2.151, 10.608], [6.956, 5.243, 12.054], [4.437, 8.08, 14.821], [6.03, 10.327, 8.548], [4.247, 4.987, 6.381], [6.321, 0.014, 10.072], [10.263, 1.562, 8.632], [2.258, 8.655, 10.184], [8.074, 7.434, 7.552], [4.642, 2.486, 6.126], [9.298, 1.867, 5.859], [9.106, 3.44, 5.422], [6.037, 7.398, 16.62], [2.879, 0.58, 6.033], [5.833, 0.971, 11.297], [0.214, 6.354, 10.731], [4.71, 0.629, 8.008], [7.489, 8.835, 5.438], [5.088, 2.834, 16.063], [4.408, 0.924, 6.418], [1.258, 7.583, 10.852], [2.196, 2.852, 13.097], [7.22, 0.104, 7.495], [1.12, 8.362, 14.638], [5.75, 8.758, 8.311], [9.016, 5.047, 7.533], [2.831, 7.26, 6.477], [2.155, 3.09, 11.493], [1.851, 1.254, 13.308], [1.318, 0.357, 6.414], [1.547, 7.996, 7.204], [1.607, 3.619, 10.04], [9.235, 9.424, 16.45], [1.13, 5.136, 10.239], [7.268, 7.373, 6.119], [4.265, 6.544, 6.801], [5.08, 0.064, 12.369], [5.257, 3.793, 6.812], [1.049, 0.831, 7.951], [5.564, 5.84, 11.434], [5.643, 7.14, 6.158], [7.098, 10.354, 5.883], [3.567, 3.299, 13.875], [3.884, 8.367, 10.365], [0.276, 7.023, 7.487], [8.93, 1.378, 11.41], [0.103, 9.609, 14.232], [0.371, 2.871, 9.361], [8.124, 0.929, 5.221], [4.636, 6.922, 15.884], [0.543, 3.477, 18.522], [0.305, 1.466, 23.306], [0.306, 6.721, 23.304], [5.558, 2.619, 23.727], [2.191, 4.382, 20.137], [5.474, 3.241, 18.432], [9.06, 7.87, 23.728], [9.057, 9.306, 22.2], [-0.002, 0.561, 19.581], [8.915, 6.831, 19.5], [2.051, 7.868, 23.73], [7.305, 6.722, 23.309], [7.305, 0.217, 21.719], [3.805, 0.216, 21.717], [2.056, 4.055, 22.207], [5.556, 7.87, 23.736], [9.056, 5.428, 23.677], [5.549, 4.366, 20.159], [5.573, 9.627, 20.089], [9.595, 1.828, 14.889], [5.288, 8.497, 18.283], [1.941, 8.06, 17.913], [7.216, 0.404, 19.56], [9.096, 4.354, 19.983], [7.309, 2.943, 21.912], [3.806, 5.468, 21.722], [0.309, 5.459, 21.724], [8.567, 6.972, 16.684], [0.307, 2.934, 21.915], [3.805, 6.719, 23.308], [5.553, 0.179, 23.674], [2.055, 9.304, 22.199], [1.915, 0.974, 19.718], [0.306, 8.183, 21.906], [2.058, 5.426, 23.678], [5.557, 4.059, 22.203], [3.659, 2.194, 18.322], [3.873, 0.548, 19.53], [5.612, 6.882, 19.488], [5.555, 9.307, 22.204], [9.06, 4.057, 22.206], [7.318, 5.666, 19.666], [3.718, 7.232, 17.255], [2.566, 3.78, 16.256], [8.95, 3.059, 18.212], [7.255, 9.212, 18.189], [2.054, 2.616, 23.735], [3.333, 9.145, 18.949], [3.806, 2.942, 21.918], [9.561, 4.262, 16.7], [1.695, 1.236, 16.589], [3.792, 5.694, 19.642], [1.646, 8.896, 16.086], [9.055, 0.176, 23.672], [3.807, 8.19, 21.919], [0.305, 0.21, 21.72], [6.657, 0.04, 15.254], [8.959, 9.634, 20.033], [7.305, 5.469, 21.724], [0.47, 9.278, 18.62], [9.139, 8.379, 18.242], [9.056, 2.618, 23.732], [5.554, 5.428, 23.677], [9.854, 1.224, 17.722], [7.306, 1.473, 23.302], [0.485, 5.329, 19.502], [7.305, 8.19, 21.918], [2.054, 0.174, 23.671], [3.805, 1.469, 23.303], [-0.017, 0.402, 15.922], [2.061, 6.802, 19.565], [4.702, 6.65, 12.482], [8.324, 6.036, 12.954], [0.99, 3.691, 13.798], [7.096, 1.747, 17.7], [7.802, 7.542, 13.678], [0.432, 6.523, 17.674], [1.947, 10.015, 10.996], [0.46, 6.911, 14.852], [2.098, 8.667, 13.351], [9.745, 3.282, 13.831], [4.23, 8.634, 12.824], [9.849, 5.914, 16.066], [1.032, 10.298, 12.6], [9.455, 2.787, 12.105], [5.623, 1.689, 19.836], [6.097, 6.958, 10.321], [2.03, 2.658, 17.573], [8.794, 1.724, 19.892], [8.913, 4.912, 14.332], [4.209, 4.712, 18.059], [4.505, 5.388, 15.361], [7.233, 4.318, 18.185], [5.9, 1.066, 16.383], [7.502, 8.561, 15.456]]}, "run_times": ["melt and quench of 2 cells with the learned potential PET-MAD, 64 runs (167 atoms): 2,076 to 5,847 s each on 4 vCPUs (AMD EPYC, Intel Xeon).", "r²SCAN relaxation, 128 runs (167 atoms): 122 to 1,165 s each on 16 vCPUs (AMD EPYC, Intel Xeon).", "HSE06 single point, 4 runs (167 atoms): 754 to 1,381 s each on 16 vCPUs (Intel Xeon)."]}